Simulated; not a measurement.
{"material": "amorphous SiO₂/largely crystalline HfO₂ with an oxide layer of 50% In and 50% Ti", "family": "dipole layers between amorphous silica and largely crystalline hafnia", "design": {"dopant": "In", "codopant": "Ti", "share": 50}, "added_cations_1e14_per_cm2": {"In": 3.63, "Ti": 3.63}, "method": "Learned potentials made this structure. NEP89 quenched the two films, and PET-MAD relaxed them, and then, with every mass set to 25 u, melted the middle of the stack at 5000 K, held it at 3200 K for 4.5 ps, cooled it to 1400 K in 9 ps and then to 100 K, and relaxed it. r²SCAN at 500 eV (PAW, Γ point, dipole correction) then relaxed it for up to 12 steps, towards 0.12 eV/Å. Atoms tagged 0 stayed where the potentials put them, and those tagged 2 moved as one body. The undoped stacks' and crystalline oxides' values were calculated beforehand in the DFT code, with the same PAW files. A threshold shift is the vacuum step of a blank, which is the same stack with a layer of HfO₂, less this stack's.", "check_against_measurements": "This method missed its check: for six elements, differences between mean shifts were 0.32 V off, where 0.25 was allowed and predicting no change gives 0.44. That supports a large change's direction, and not its size. The other quantities are unchecked. No measured shift was compared for In. Measured with Ti alone, in other stacks: about +0.25 V for 1 nm of its oxide (Maeng et al., Applied Physics Letters 96, 082905, 2010).", "limits": "There is no silicon channel, gate metal or fixed charge, and the layer was put at the interface by hand. The potentials have no explicit long-range electrostatics. PET-MAD's energies favour large dipoles more than r²SCAN's do, so it probably exaggerates differences between layers. The slab's free faces can set its gap. The melt's height is fixed by an assumed volume for each oxide, which the added thickness mostly repeats.", "note": "This is one small glass. Its step scatters from glass to glass by 0.6 to 1.2 V, depending on the layer, so only the mean of many is a prediction. A state's shares are as the DFT code divides it among the atoms, and another division would give other shares.", "zero_of_the_shifts": "The blank only adds HfO₂ to HfO₂, which should shift nothing, yet its vacuum step lies 0.26 ± 0.05 V from that of the stack with no layer, for an unknown cause. So the zero of these shifts is unsure by about that much, and those from the blank were mostly more negative than the measured ones. This layer's mean shift is negative from the blank and positive from the stack with no layer, so the calculation doesn't show which way it moves a threshold.", "threshold_shift_of_all_cells_V": {"mean": -0.048, "standard_error": 0.059, "cells": 126, "mean_from_the_stack_with_no_layer": 0.223}, "r2SCAN": {"vacuum_step_hafnia_less_silica_eV": -1.237, "slab_gap_eV": 3.312, "highest_filled_state_shares": {"O": 0.94, "Si": 0.0, "Hf": 0.03, "Ti": 0.01, "In": 0.02}, "lowest_empty_state_shares": {"O": 0.19, "Si": 0.0, "Hf": 0.04, "Ti": 0.77, "In": 0.0}, "threshold_shift_V": -0.554, "largest_force_left_eV_per_angstrom": 0.083, "dopants": {"In": {"effective_coordination_number": 4.42, "oxygen_bond_angstrom": 2.104, "share_of_its_oxygens_on_Si": 0.44, "share_of_its_oxygens_on_Hf": 0.56}, "Ti": {"effective_coordination_number": 4.81, "oxygen_bond_angstrom": 1.898, "share_of_its_oxygens_on_Si": 0.19, "share_of_its_oxygens_on_Hf": 0.71}}, "Si_O_Si_bridges": 42, "oxygens_on_one_Si": 12, "O_O_bonds": 0}, "structure_from_the_learned_potentials": {"cell_angstrom": [10.5, 10.5, 29.0], "elements": "O O Si O Si O Si O O O O Si O Si O O Si O O O O O O Si O O O O Si O O O Si Si Si O O Si O O Si O Si O O Si Si O O Si O Si Si O Si Si O O O O O O O O O O O Si O O Si Si Hf O O Hf O Hf Hf O O O O O O Hf O Hf O O O O O Hf Hf O Hf Hf O O Hf Hf O O Hf Hf Hf O O Hf O Hf O O O O O O Hf Hf O O O Hf O Hf O O O O O O O O O O O O Hf O O O Hf Hf O O O O Ti O O O O O Ti O In O Ti In Ti O O O In In", "tags": "1110001100010010101011111100111101111010010011000101000010111001101101012222221122122222112122221221112112112121112222121212112111211111211211211111111111111111111111", "positions_angstrom": [[6.517, 2.336, 10.22], [3.131, 5.871, 10.239], [9.686, 6.779, 10.187], [10.055, 2.446, 9.051], [4.059, 4.326, 6.101], [10.076, 6.903, 7.893], [3.561, 6.35, 11.76], [6.202, 1.053, 18.184], [9.13, 8.247, 6.014], [6.52, 6.773, 7.856], [8.006, 0.011, 5.946], [4.614, 8.993, 10.675], [5.602, 4.932, 6.035], [1.937, 6.441, 5.793], [0.708, 7.467, 9.834], [5.473, 0.71, 6.684], [6.463, 5.441, 12.183], [7.048, 4.171, 8.088], [6.785, 6.97, 12.429], [9.766, 10.467, 7.799], [8.88, 0.559, 10.322], [5.581, 7.954, 9.921], [3.52, 9.641, 9.651], [3.046, 0.695, 9.483], [4.718, 4.014, 9.617], [9.624, 7.076, 11.801], [3.003, 5.303, 5.255], [2.064, 6.485, 7.418], [8.971, 0.865, 11.935], [7.22, 4.465, 13.258], [1.784, 3.933, 9.23], [4.805, 5.42, 12.285], [3.913, 1.186, 6.528], [4.939, 9.224, 14.906], [6.329, 3.853, 9.591], [5.59, 10.247, 11.11], [2.409, 6.153, 12.95], [9.46, 9.825, 6.309], [6.896, 4.918, 10.677], [7.665, 1.368, 8.141], [1.809, 9.397, 6.05], [8.268, 7.542, 9.651], [6.841, 5.403, 7.032], [6.835, 9.361, 8.06], [7.938, 6.033, 16.457], [0.29, 3.692, 9.853], [6.793, 7.977, 8.915], [0.389, 10.054, 5.525], [3.007, 0.001, 5.818], [5.471, 1.4, 11.048], [3.948, 2.685, 5.809], [3.273, 4.602, 9.176], [1.074, 7.456, 8.254], [0.328, 6.162, 5.488], [9.141, 1.09, 8.815], [9.542, 6.713, 6.366], [0.742, 9.345, 16.362], [3.537, 4.511, 7.582], [4.034, 1.612, 10.35], [8.083, 10.308, 12.705], [9.943, 5.113, 9.968], [3.166, 1.264, 7.973], [1.465, 8.93, 7.613], [0.632, 3.073, 11.321], [3.872, 7.974, 11.715], [2.218, 7.992, 5.288], [0.053, 0.687, 12.306], [8.541, 3.527, 13.543], [8.254, 5.712, 6.253], [1.603, 0.881, 10.179], [6.946, 0.243, 7.19], [1.198, 1.575, 11.611], [9.781, 8.888, 23.308], [2.777, 2.39, 21.739], [8.026, 4.794, 23.734], [8.03, 0.98, 22.219], [9.776, 2.392, 21.736], [4.528, 0.98, 22.222], [6.945, 7.695, 16.318], [7.974, 8.998, 19.763], [2.778, 7.638, 21.722], [1.029, 10.032, 23.74], [7.988, 6.517, 19.94], [8.032, 10.036, 23.74], [9.78, 5.111, 21.92], [6.28, 8.889, 23.312], [6.278, 10.365, 21.93], [1.031, 6.226, 22.202], [1.053, 1.684, 16.6], [9.121, 1.75, 17.776], [4.526, 10.036, 23.745], [1.041, 1.225, 19.86], [9.784, 7.638, 21.72], [2.78, 3.644, 23.32], [6.279, 3.647, 23.315], [8.027, 2.35, 23.691], [2.631, 2.458, 19.717], [9.778, 3.644, 23.318], [9.781, 10.365, 21.924], [5.85, 6.659, 17.87], [2.945, 7.927, 19.567], [9.983, 2.967, 16.378], [4.53, 2.348, 23.696], [5.706, 4.078, 18.54], [6.255, 7.823, 19.618], [1.029, 0.979, 22.218], [9.632, 2.66, 19.587], [4.541, 6.457, 20.047], [1.029, 7.59, 23.678], [9.933, 8.095, 19.629], [1.03, 4.788, 23.736], [2.763, 2.942, 16.594], [2.778, 6.515, 18.072], [1.273, 9.003, 19.74], [6.279, 5.112, 21.914], [8.032, 7.596, 23.673], [6.274, 2.391, 21.735], [2.781, 5.108, 21.922], [1.053, 5.308, 18.395], [8.03, 6.229, 22.2], [2.428, 1.627, 12.645], [4.531, 4.793, 23.736], [8.047, 1.187, 20.069], [2.779, 8.887, 23.31], [8.519, 8.848, 16.775], [8.012, 10.366, 18.26], [1.025, 2.345, 23.693], [1.213, 4.234, 16.449], [3.969, 4.902, 16.279], [3.017, 9.322, 17.956], [6.281, 7.641, 21.721], [1.048, 6.779, 15.28], [0.909, 3.752, 19.753], [9.94, 9.913, 18.607], [9.689, 4.233, 17.98], [9.917, 4.385, 13.642], [4.533, 7.595, 23.673], [10.32, 7.009, 17.896], [6.317, 2.436, 19.629], [2.779, 10.363, 21.926], [9.31, 7.671, 14.498], [4.49, 1.635, 20.164], [4.53, 6.227, 22.201], [1.31, 10.43, 17.977], [8.561, 2.812, 15.028], [4.468, 7.734, 15.373], [4.173, 10.026, 13.741], [6.3, 9.067, 17.839], [4.424, 5.396, 18.028], [7.957, 3.705, 19.826], [8.541, 2.375, 12.377], [3.749, 2.332, 15.032], [6.526, 8.868, 14.673], [4.664, 9.126, 19.735], [3.929, 1.346, 13.565], [3.016, 3.995, 18.453], [0.15, 6.253, 13.429], [5.344, 1.908, 12.581], [4.692, 10.268, 17.988], [7.741, 5.179, 18.317], [10.214, 7.941, 16.155], [3.121, 1.377, 17.986], [4.769, 10.241, 16.189], [0.999, 6.474, 20.093], [8.08, 8.356, 12.983], [3.02, 6.344, 15.058]]}, "structure_after_r2SCAN": {"cell_angstrom": [10.5, 10.5, 29.0], "elements": "O O Si O Si O Si O O O O Si O Si O O Si O O O O O O Si O O O O Si O O O Si Si Si O O Si O O Si O Si O O Si Si O O Si O Si Si O Si Si O O O O O O O O O O O Si O O Si Si Hf O O Hf O Hf Hf O O O O O O Hf O Hf O O O O O Hf Hf O Hf Hf O O Hf Hf O O Hf Hf Hf O O Hf O Hf O O O O O O Hf Hf O O O Hf O Hf O O O O O O O O O O O O Hf O O O Hf Hf O O O O Ti O O O O O Ti O In O Ti In Ti O O O In In", "tags": "1110001100010010101011111100111101111010010011000101000010111001101101012222221122122222112122221221112112112121112222121212112111211111211211211111111111111111111111", "positions_angstrom": [[6.533, 2.326, 10.183], [3.099, 5.868, 10.199], [9.674, 6.751, 10.123], [10.055, 2.446, 9.051], [4.059, 4.326, 6.101], [10.076, 6.903, 7.893], [3.501, 6.334, 11.734], [6.056, 1.078, 17.901], [9.13, 8.247, 6.014], [6.52, 6.773, 7.856], [8.006, 0.011, 5.946], [4.594, 8.978, 10.658], [5.602, 4.932, 6.035], [1.937, 6.441, 5.793], [0.693, 7.469, 9.83], [5.473, 0.71, 6.684], [6.394, 5.446, 12.118], [7.048, 4.171, 8.088], [6.704, 6.974, 12.377], [9.766, 10.467, 7.799], [8.916, 0.533, 10.31], [5.549, 7.946, 9.882], [3.489, 9.65, 9.658], [3.045, 0.712, 9.49], [4.704, 3.985, 9.611], [9.567, 6.933, 11.745], [3.003, 5.303, 5.255], [2.064, 6.485, 7.418], [9.002, 0.896, 11.907], [7.148, 4.466, 13.185], [1.787, 3.902, 9.206], [4.749, 5.395, 12.228], [3.913, 1.186, 6.528], [4.825, 9.266, 14.651], [6.316, 3.842, 9.57], [5.624, 10.213, 11.056], [2.338, 6.131, 12.896], [9.46, 9.825, 6.309], [6.872, 4.934, 10.63], [7.665, 1.368, 8.141], [1.809, 9.397, 6.05], [8.262, 7.569, 9.643], [6.841, 5.403, 7.032], [6.835, 9.361, 8.06], [7.75, 6.055, 16.165], [0.282, 3.709, 9.807], [6.793, 7.977, 8.915], [0.389, 10.054, 5.525], [3.007, 0.001, 5.818], [5.514, 1.37, 11.021], [3.948, 2.685, 5.809], [3.267, 4.588, 9.17], [1.074, 7.456, 8.254], [0.328, 6.162, 5.488], [9.141, 1.09, 8.815], [9.542, 6.713, 6.366], [0.575, 9.45, 16.064], [3.537, 4.511, 7.582], [4.066, 1.591, 10.355], [8.143, 10.328, 12.683], [9.919, 5.106, 9.849], [3.166, 1.264, 7.973], [1.465, 8.93, 7.613], [0.587, 3.173, 11.314], [3.845, 7.951, 11.682], [2.218, 7.992, 5.288], [0.077, 0.797, 12.324], [8.362, 3.441, 13.521], [8.254, 5.712, 6.253], [1.618, 0.963, 10.2], [6.946, 0.243, 7.19], [1.206, 1.691, 11.611], [9.634, 8.931, 23.014], [2.63, 2.433, 21.445], [7.879, 4.837, 23.441], [7.883, 1.023, 21.926], [9.628, 2.436, 21.442], [4.381, 1.023, 21.929], [6.756, 7.713, 16.03], [7.813, 9.049, 19.459], [2.63, 7.681, 21.429], [0.882, 10.075, 23.446], [7.844, 6.555, 19.66], [7.885, 10.08, 23.447], [9.632, 5.154, 21.626], [6.133, 8.932, 23.018], [6.131, 10.408, 21.637], [0.884, 6.269, 21.909], [0.958, 1.78, 16.306], [9.04, 1.765, 17.472], [4.379, 10.079, 23.452], [0.878, 1.264, 19.588], [9.637, 7.682, 21.426], [2.632, 3.687, 23.027], [6.131, 3.69, 23.022], [7.88, 2.394, 23.398], [2.48, 2.482, 19.44], [9.63, 3.688, 23.024], [9.633, 10.408, 21.63], [5.727, 6.69, 17.621], [2.757, 7.954, 19.26], [9.891, 3.056, 16.013], [4.383, 2.392, 23.402], [5.584, 4.099, 18.288], [6.121, 7.876, 19.328], [0.882, 1.022, 21.924], [9.509, 2.67, 19.261], [4.363, 6.464, 19.743], [0.882, 7.633, 23.385], [9.772, 8.149, 19.354], [0.882, 4.831, 23.442], [2.692, 3.008, 16.369], [2.624, 6.569, 17.721], [1.116, 9.048, 19.466], [6.132, 5.155, 21.621], [7.885, 7.639, 23.38], [6.127, 2.434, 21.442], [2.634, 5.152, 21.628], [0.903, 5.352, 18.08], [7.883, 6.272, 21.907], [2.437, 1.854, 12.622], [4.383, 4.836, 23.443], [7.907, 1.222, 19.771], [2.632, 8.93, 23.017], [8.349, 8.87, 16.506], [7.877, 10.416, 17.939], [0.878, 2.388, 23.399], [1.168, 4.319, 16.162], [3.914, 4.921, 16.084], [2.843, 9.363, 17.669], [6.134, 7.684, 21.428], [0.925, 6.842, 15.158], [0.76, 3.782, 19.42], [9.79, 9.94, 18.328], [9.569, 4.274, 17.632], [9.777, 4.249, 13.922], [4.386, 7.638, 23.38], [10.144, 7.048, 17.643], [6.186, 2.451, 19.345], [2.632, 10.406, 21.633], [9.192, 7.624, 14.316], [4.351, 1.645, 19.874], [4.382, 6.27, 21.908], [1.146, 10.495, 17.671], [8.257, 2.633, 14.922], [4.438, 7.755, 15.158], [4.022, 10.046, 13.494], [6.134, 9.1, 17.552], [4.324, 5.42, 17.847], [7.837, 3.728, 19.504], [8.515, 2.414, 12.264], [3.858, 2.355, 14.964], [6.415, 8.966, 14.412], [4.501, 9.146, 19.442], [3.943, 1.402, 13.486], [2.906, 4.044, 18.236], [0.055, 6.13, 13.392], [5.424, 1.884, 12.55], [4.536, 10.294, 17.733], [7.626, 5.207, 18.024], [10.049, 8.025, 15.934], [2.973, 1.412, 17.729], [4.608, 10.279, 15.923], [0.895, 6.512, 19.794], [8.03, 8.368, 12.792], [2.892, 6.412, 15.05]]}, "run_times": ["melt and quench of 2 cells with the learned potential PET-MAD, 64 runs (166 atoms): 2,006 to 6,057 s each on 4 vCPUs (AMD EPYC, Intel Xeon).", "r²SCAN relaxation, 127 runs (166 atoms): 87 to 971 s each on 16 vCPUs (AMD EPYC, Intel Xeon).", "HSE06 single point, 4 runs (166 atoms): 554 to 1,938 s each on 16 vCPUs (AMD EPYC, Intel Xeon)."]}